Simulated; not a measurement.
{"formula": "BaMo3O10", "space_group": "P2_1/c", "property": "point defect", "of": {"defect": "Y on Ba's site"}, "method": {"name": "r²SCAN supercell at one k-point, searched from several starting structures in PBEsol, relaxed in VASP, given its energies by single points in our DFT code, corrected for its size, and set against HSE06's band edges", "program": "VASP 6.6.1 for the supercells' structures, with our DFT code for their energies, our DFT code for the band edges and the permittivity, and pydefect 0.10.1 for the correction", "known_error": "Twenty donors' levels were 0.15 eV from measured ones on average, but the seven deeper than 0.1 eV were 0.4 off and the worst 1.4; formation energies were 0.5 eV off for Schottky and Frenkel pairs, nearly all in halides, and a like calculation of neutral oxygen vacancies was 0.8 eV off. All those tests but the oxygen vacancies' had VASP's energies for the supercells, and not our DFT code's. The cells weren't relaxed again in our DFT code, which would usually change the energies only slightly. A capture's relaxation and emission peak are more sensitive to that."}, "notes": ["Charges from +1 to −1 were calculated, in a supercell of 112 atoms whose images lie 10.4 Å apart. There, at one mean-value k-point, away from Γ, VASP relaxed ten defect structures with PBEsol, and then, with r²SCAN, the best at each charge that the defect held. A relaxation stops, often at its first step in the second functional, once it is predicted to gain under 4 meV more in the first or 8 meV in the second, and that gain is counted. One that runs out of steps may have up to 50 meV left. The size correction (after Kumagai and Oba) uses a static permittivity of 10 to 39 by axis.", "The remaining notes are on the crystal's structure and ground state.", "The gap in r²SCAN is typically 20 to 30% too narrow, by our tests."], "caution": "Some of these results are doubtful; see the notes after them.", "values": {"host_band_gap_eV": 3.76, "stable_charges": [1, 0], "further_charges_may_be_stable": true, "transition_levels": [{"charges": "+1/0", "above_valence_band_eV": 3.17, "below_conduction_band_eV": 0.6, "kind": "electron localised at the defect"}], "formation_energy_with_fermi_level_at_valence_band_top_eV": {"+1": -1.37, "0": 1.8}, "formation_energy_with_fermi_level_in_mid_gap_eV": 0.51, "growth_for_these_energies": {"favours_the_defect": "most", "chemical_potentials_from_elements_at_0_K_eV": {"Y": -9.02, "Ba": -7.07}, "in_equilibrium_with": ["the phases into which the crystal would decompose, in its place", "solid MoO₃ from the Materials Project", "solid BaMoO₄ from the Materials Project", "solid Mo₉O₂₆ from the Materials Project", "solid BaY₂Mo₄O₁₆ from the Materials Project"]}, "unpaired_electrons": {"+1": 0, "0": 1}, "capture_of_a_carrier": {"charge_before": 0, "captures": "hole", "zero_phonon_line_eV": 3.16, "relaxation_energy_eV": 0.76, "mean_phonon_energy_meV": 85, "huang_rhys_factor": 8.9, "classical_barrier_to_nonradiative_capture_eV": 1.89, "emission_peak_if_radiative_eV": 2.4, "emission_width_at_300_K_eV": 0.62}}, "structure": {"cell": {"a": 7.064, "b": 7.571, "c": 15.137, "beta": 106.35}, "sites": [["Ba", "4e", 0.1779, 0.1278, 0.3165], ["Mo", "4e", 0.2818, 0.137, 0.6002], ["Mo", "4e", 0.3296, 0.6473, 0.6348], ["Mo", "4e", 0.3479, 0.6276, 0.4148], ["O", "4e", 0.1069, 0.1468, 0.6607], ["O", "4e", 0.111, 0.6113, 0.6617], ["O", "4e", 0.1466, 0.1297, 0.4877], ["O", "4e", 0.189, 0.6152, 0.3066], ["O", "4e", 0.1961, 0.6359, 0.4909], ["O", "4e", 0.3439, 0.6128, 0.1195], ["O", "4e", 0.3663, 0.1205, 0.1149], ["O", "4e", 0.4332, 0.6394, 0.9157], ["O", "4e", 0.4318, 0.1128, 0.929], ["O", "4e", 0.4954, 0.135, 0.7577]], "relaxed_in": "r²SCAN", "starting_structure": "a calculated one from the Alexandria database"}, "ground_state": {"method": "r²SCAN", "program": "our DFT code", "energy_above_hull_meV_per_atom": 6, "magnetic_order": "none"}, "notes_on_the_results": {"notes": ["Aligned by the mean electrostatic potential, HSE06's valence-band top lies 0.71 eV below r²SCAN's, and its conduction-band bottom 0.31 eV above r²SCAN's, whose gap is 2.75 eV with the supercell's settings. Unless it is said below, a deep level stays put while those edges move, so its depth changes by that edge's shift.", "The formation energies and levels are from single points in our DFT code with r²SCAN, at the same k-point, on the structures that VASP relaxed: the perfect cell's and the defect's at a charge of +1, and also as the trapped electron distorts it. The elements' energies are our DFT code's too, as the chemical potentials are. The structures, the spins, the orbitals that decide which states count and the relaxation that follows a capture are VASP's. So are r²SCAN's own gap and band edges above, and the energy by which the perfect crystal traps a carrier, which therefore compares only roughly with the energies here.", "At the level (+1/0) the electron is localised on a single Mo (one with 6 O neighbours). Its energy is taken from the orbital that it fills, in the distorted cell with that orbital empty, since r²SCAN would spread it out, and moves with the conduction-band bottom from r²SCAN to HSE06. It isn't known whether the defect can turn negative, since no starting structure put a second electron into the first one's distortion.", "At a charge of +1, it has 6 O at 2.24 to 2.40 Å, where Ba had 10 O at 2.66 to 3.24 Å (of which 4 O are now 3.15 to 4.00 Å away), and lies 0.6 Å off the site. At a charge of 0 the defect has the localised electron. 62% of its orbital is on one Mo, with 11% on one O and 8% on another Mo nearby. The first Mo's 6 bonds to O, of 1.70 to 2.34 Å, change by between −0.01 and +0.09 Å.", "These energies put the crystal 6 meV per atom above its competing phases of other formulas, which is within the functional's error, so it is taken as level with them, which narrows the chemical potentials' range or fixes them.", "At a charge of 0 the defect can capture a hole from the valence-band top, which frees 3.16 eV. The atoms then move, by 2.6 amu^½ Å in mass-weighted distance, and give 0.76 eV to phonons, so the emission peaks at 2.40 eV. Of that relaxation, 0.24 eV is the correction for the cell's size, mostly for the ions' polarisation beyond it. The motion and its forces are only those within the cell. By the forces that set off that motion, the phonons' mean energy is 85 meV, and so the Huang–Rhys factor is 8.9. That makes the band 0.60 eV wide at half its height in the cold, and 0.62 eV at 300 K. The two states' parabolas cross 1.9 eV up, which is the classical barrier to capture without light. Any error in HSE06's gap passes into these energies. Stiff modes rule the phonons' mean energy, so the Huang–Rhys factor is a lower bound. The hole is taken from its band's edge, though by this method it first traps itself in this crystal, by 0.75 eV, which would lower the zero-phonon line by as much. In our tests in GaN, this method's emission peaks were 0.15 to 0.9 eV too low.", "At a charge of −1 the extra electrons spread widely from each of the search's usual starting structures that settled in PBEsol, whose conduction band lies too low. So four distorted starting structures were relaxed again at a k-point where that band lies 0.19 eV higher. None gave a settled structure with those electrons localised in the gap. A DX centre isn't ruled out.", "By this method an electron also traps itself in the perfect crystal, by 0.38 eV, so no more than the rest of its depth binds it to the defect.", "O₂ is taken as no richer than at 1000 K and 1 bar, and all else is at 0 K. With the Fermi level less than 1.37 eV above the valence-band top its energy is below zero, so it would form until it had pushed the Fermi level back.", "Only the nearest neighbours are listed, so longer bonds may be left out. Where Y has a partly filled d shell, its levels are less sure, since r²SCAN misplaces such a shell. In such a compound of Mo, HSE06's gap may be too wide as well as too narrow, and the levels' depths err with it. The edges' error also passes into the formation energies of charged states, and of those with a shallow or localised carrier."]}, "run_times": {"this_property": ["Our DFT code, r²SCAN single point (56 atoms, 18 k-points): 12 s on 16 vCPUs (AMD EPYC).", "Our DFT code, HSE06 single point with band energies (56 atoms, 18 k-points, bands at 2 k-points): 11 min on 32 vCPUs (AMD EPYC).", "Our DFT code, r²SCAN single point with band energies (56 atoms, 24 k-points, bands at 4 k-points): 20 s on 16 vCPUs (AMD EPYC).", "Our DFT code, r²SCAN DFPT Γ-point phonons, permittivity and Born charges with their ground state (56 atoms, 24 k-points, further k-points of its own for the field's response): 6.3 min on 16 vCPUs (AMD EPYC).", "pydefect, finite-size charge corrections, 17 runs: 2 to 8 s each on 4 vCPUs, summing to 55 s.", "Our DFT code, r²SCAN single point, 3 runs (112 atoms, 1 k-point): from 48 s (charged cell) to 2.3 min on 4 vCPUs (Intel Xeon), summing to 4.7 min.", "Our DFT code, r²SCAN single point with band energies (56 atoms, 24 k-points, bands at 12 k-points): 3.3 min on 4 vCPUs (Intel Xeon).", "Its runs, timed or not, include those on the perfect crystal, and any on an element, but not those behind its hull of competing phases."]}}